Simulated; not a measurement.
{"formula": "ZrTiN2", "space_group": "R-3m", "property": "plasma frequency and Fermi velocity", "method": {"name": "r²SCAN", "program": "The DFT code and BoltzTraP2 26.3.1", "known_error": "In our tests on 28 metals, its plasma frequencies missed the measured ones by 13% in the median and were mostly too high, most of all in the magnets Fe and FeSn, at 1.7 and 2.6 times the measured."}, "notes": ["BoltzTraP2 interpolated the bands from 1248 irreducible k-points. The sums over the Fermi surface are at 300 K, without spin–orbit coupling. The plasma frequency is Drude's, unscreened. All electrons are taken to have one mean free path λ, which isn't calculated. Correlations that make electrons heavier are left out."], "caution": "The crystal's structure or ground state is in some doubt; see the notes after the results.", "values": {"plasma_frequency_eV": 7.33, "rms_fermi_velocity_1e5_m_per_s": 7.59, "resistivity_times_mean_free_path_1e-16_ohm_m2": 7.2, "lowest_plasma_frequency_eV": 7.3, "highest_plasma_frequency_eV": 7.39, "resistivity_times_mean_free_path_along_best_axis_1e-16_ohm_m2": 7.09, "resistivity_times_mean_free_path_along_worst_axis_1e-16_ohm_m2": 7.25}, "structure": {"cell": {"a": 3.129, "c": 15.261}, "sites": [["Zr", "3a", 0, 0, 0], ["Ti", "3b", 0, 0, 0.5], ["N", "6c", 0, 0, 0.2445]], "relaxed_in": "r²SCAN", "starting_structure": "a calculated one from the Materials Project"}, "ground_state": {"method": "r²SCAN", "program": "dft", "energy_above_hull_meV_per_atom": 60, "magnetic_order": "none"}, "notes_on_the_results": {"notes": ["The plasma frequency is 7.30 eV in the ab plane and 7.39 along c, with a root mean square of 7.33.", "The resistivity times λ is 7.25 × 10⁻¹⁶ Ω m² in the ab plane and 7.09 along c, with a harmonic mean of 7.20.", "The remaining notes are on the crystal's structure and ground state.", "Learned potentials relaxed some other structures of this formula and put them higher, and DFT didn't calculate them, so one may still be lower."]}, "run_times": {"this_property": ["r²SCAN single point with band energies, 5 runs (4 atoms, 1,323 k-points): from 7 s (bands at 169 k-points) to 15 s (bands at 1,248 k-points) on 4 vCPUs (AMD EPYC), summing to 45 s.", "BoltzTraP2, band interpolation and Boltzmann transport, 3 runs (4 atoms, 3 bands): from 8 s (169 irreducible k-points) to 22 s (1,248 irreducible k-points) on 4 vCPUs (AMD EPYC), summing to 42 s.", "Together these used 5.8 vCPU-minutes."]}}